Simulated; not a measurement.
{"formula": "ZnH2Se2O8", "space_group": "P2_1/c", "property": "elastic stiffness", "method": {"name": "r²SCAN, from the stresses under strains of about 1% with the atoms relaxed, at 0 K", "program": "dft", "known_error": "In our tests of r²SCAN on semiconductors and insulators without moments, the bulk modulus was typically 6% from the measured one (167 crystals), and the shear modulus 4%, mostly too high (57)."}, "notes": ["The constants are the independent ones, in Voigt's notation, with x along a and y in the plane of a and b.", "The first three moduli are a polycrystal's, as Hill's means of Reuss's and Voigt's bounds, and they give the sound speeds and the Debye temperature. The hydrostatic bulk modulus is a single crystal's, in the limit of zero pressure. The minimum conductivity is Cahill's estimate of what vibrations alone would carry in the same solid fully disordered, at high temperature, and isn't the crystal's.", "An elastically stable crystal can still have unstable vibrations.", "The remaining notes are on the crystal's structure and ground state.", "The gap in r²SCAN is typically 20 to 30% too narrow, by our tests."], "structure": {"cell": {"a": 5.053, "b": 8.673, "c": 8.266, "beta": 118.89}, "sites": [["Zn", "2a", 0, 0, 0], ["H", "4e", 0.4277, 0.0092, 0.6429], ["Se", "4e", 0.3305, 0.6833, 0.2852], ["O", "4e", 0.0388, 0.6347, 0.3068], ["O", "4e", 0.3086, 0.5883, 0.0965], ["O", "4e", 0.3138, 0.6353, 0.7253], ["O", "4e", 0.3474, 0.1442, 0.0333]], "relaxed_in": "r²SCAN", "starting_structure": "a measured one from the Crystallography Open Database"}, "values": {"bulk_modulus_GPa": 36.7, "shear_modulus_GPa": 20.4, "young_modulus_GPa": 51.6, "poisson_ratio": 0.27, "elastically_stable": true, "elastic_constants_GPa": {"C11": 69.4, "C12": 38.5, "C13": 15.4, "C22": 106, "C23": 25.3, "C33": 39.5, "C44": 18.0, "C55": 16.5, "C66": 27.2, "C15": -0.6, "C25": 2.6, "C35": -2.5, "C46": 0.6}, "density_g_per_cm3": 3.7, "hydrostatic_bulk_modulus_GPa": 31.8, "bulk_modulus_bounds_GPa": [31.8, 41.5], "shear_modulus_bounds_GPa": [19.4, 21.4], "universal_anisotropy_index": 0.83, "bulk_over_shear_modulus": 1.8, "young_moduli_along_x_y_z_GPa": [54.2, 76.3, 32.3], "linear_compressibilities_along_x_y_z_per_TPa": [9.19, 0.91, 21.4], "longitudinal_sound_speed_km_per_s": 4.15, "transverse_sound_speed_km_per_s": 2.35, "mean_sound_speed_km_per_s": 2.61, "debye_temperature_K": 338, "minimum_lattice_thermal_conductivity_W_per_m_K": 0.93}, "ground_state": {"method": "r²SCAN", "program": "dft", "energy_above_hull_meV_per_atom": 15, "magnetic_order": "none"}, "run_times": {"this_property": ["r²SCAN relaxation in a fixed cell for the elastic constants, 9 runs (26 atoms, 60 k-points): from 11 s (2 steps) to 35 s (7 steps) on 16 vCPUs (AMD EPYC), summing to 3.3 min."]}}